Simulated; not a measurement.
{"formula": "KSrReH9", "space_group": "Pnma", "property": "relaxed structure and formation energy", "method": {"name": "r²SCAN", "program": "dft", "known_error": "On compounds other than oxides and halides in our tests, it missed measured formation enthalpies by 0.06 eV per atom and volumes by 1.6% on average. Its competing phases and elements may have used any of our builds. Put on one zero, their energies agreed within 0.13 meV per atom in nine of ten, but about one magnetic run in fifty ended in another state."}, "notes": ["A learned potential took the relaxation's first steps, and DFT finished it. No distortion of lower symmetry was looked for, except any that an order of spins or orbitals brings, so the crystal may be unstable against one.", "The values with spin–orbit coupling rest on a further run, with no atom moved. All the others leave it out.", "The hull is built from a list of measured and predicted phases of these elements, in the same method. Most of those were relaxed by a learned potential and then loosely by DFT, which in a few left the potential's cell as it was.", "In our tests the cohesive energies of 22 transition metals missed by 0.4 eV per atom on average, and a compound carries its elements' errors in proportion.", "The states at the Fermi level are averaged over about 0.1 eV.", "The formation energy leaves out zero-point energy, which matters with so much hydrogen.", "A label such as H1 counts that element's sites, in the structure's order.", "The formation energy is relative to bcc K, fcc Sr (ferromagnetic in r²SCAN, unlike the real metal; the moments lower that metal by about 8 meV per Sr atom), hcp Re and H₂ molecules.", "Our list of phases has no other structure of this formula, so none was compared."], "values": {"formation_energy_eV_per_atom": -0.316, "energy_above_hull_meV_per_atom": 59, "cohesive_energy_eV_per_atom": 2.92, "band_gap_eV": 0.0, "states_at_fermi_level_per_eV_per_atom": 0.12, "unenhanced_sommerfeld_coefficient_mJ_per_K2_per_mol_of_atoms": 0.29, "density_g_per_cm3": 4.13, "volume_Å3_per_atom": 10.79, "magnetic_order": "none", "formation_energy_with_spin_orbit_eV_per_atom": -0.309, "band_gap_with_spin_orbit_eV": 0.0, "states_at_fermi_level_with_spin_orbit_per_eV_per_atom": 0.12, "dimensions_of_bonding": 3, "is_polar": false, "nearest_neighbours_Å": {"Re–H": 1.67, "Sr–H": 2.54, "K–H": 2.67}, "neighbours": {"K": "14 H at 2.67 to 2.95 Å", "Sr": "13 H at 2.54 to 2.85 Å", "Re": "9 H at 1.67 to 1.83 Å", "H1, H3, H5 and H6": "1 Re at 1.67 to 1.72 Å, 1 Sr at 2.54 to 2.85 Å and 2 K at 2.72 to 2.95 Å", "H2": "1 Re at 1.83 Å and 3 Sr (2 at 2.67 and 1 at 2.68 Å)", "H4": "1 Re at 1.77 Å, 2 Sr at 2.54 and 2.56 Å and 1 K at 2.67 Å"}, "shortest_distances_of_other_pairs_Å": {"Sr–Re": 3.36, "K–Re": 3.77, "Sr–Sr": 3.86}, "lowest_mixture_of_other_formulas": [{"formula": "K2ReH9", "space_group": "P-62m", "share_of_atoms": 0.5, "formation_energy_eV_per_atom": -0.326, "structure_is_from": "the Materials Project"}, {"formula": "SrReH9", "space_group": "P6_3/mmc", "share_of_atoms": 0.327, "formation_energy_eV_per_atom": -0.321, "structure_is_by_analogy": true}, {"formula": "SrH2", "space_group": "Pnma", "share_of_atoms": 0.161, "formation_energy_eV_per_atom": -0.661, "structure_is_from": "the Materials Project"}, {"formula": "Re", "share_of_atoms": 0.012}], "energy_above_that_mixture_meV_per_atom": 59}, "structure": {"cell": {"a": 9.462, "b": 5.206, "c": 10.513}, "sites": [["K", "4c", 0.036, 0.25, 0.16], ["Sr", "4c", 0.127, 0.25, 0.573], ["Re", "4c", 0.2656, 0.25, 0.8672], ["H", "4c", 0.0915, 0.25, 0.842], ["H", "4c", 0.3625, 0.25, 0.0181], ["H", "4c", 0.3567, 0.25, 0.7283], ["H", "8d", 0.101, 0.5117, 0.3709], ["H", "8d", 0.1875, 0.0328, 0.9679], ["H", "8d", 0.215, -0.0021, 0.7754]], "relaxed_in": "r²SCAN", "before_relaxation": {"source": "a guess, made by putting other elements into another crystal's structure, and relaxing or resizing it with learned potentials", "space_group": "Pnma", "cell": {"a": 9.293, "b": 5.502, "c": 10.291}, "sites": [["K", "4c", 0.0213, 0.25, 0.1651], ["Sr", "4c", 0.1447, 0.25, 0.5768], ["Re", "4c", 0.2747, 0.25, 0.8806], ["H", "4c", 0.0958, 0.25, 0.8545], ["H", "4c", 0.3488, 0.25, 0.0337], ["H", "4c", 0.3748, 0.25, 0.7423], ["H", "8d", 0.0949, 0.5297, 0.3874], ["H", "8d", 0.1867, 0.0437, 0.9753], ["H", "8d", 0.2241, 0.0218, 0.7791]]}}, "notes_on_the_results": {"notes": ["Through its 13 H, Sr shares faces with 2 Sr and 4 Re, and corners with 2 Sr. Through its 9 H, Re shares faces with 4 Sr. That count leaves out K.", "The relaxed crystal is itself among the listed phases, one built by analogy with a form of KNaReH₉.", "No lower state came from starting with parallel or opposed spins. The first, coarse run had moments, which died in the relaxation.", "Its Fermi level lies about 0.6 eV above a gap of about 4.5 eV, with 4 electrons between them for every 48 atoms."]}, "run_times": {"relaxation_and_ground_state": ["The learned potential PET-MAD, first guess at the structure, which DFT may not use (48 atoms): 16 s on 4 vCPUs (AMD EPYC).", "r²SCAN single point, 10 runs: from 12 s (48 atoms, 72 k-points, light settings) to 54 s (96 atoms, 36 k-points, spin-polarised, light settings) on 16 vCPUs (Intel Xeon), summing to 5.1 min.", "r²SCAN relaxation, 2 runs (48 atoms, 72 k-points, spin-polarised, 10 steps): 2.0 to 2.2 min each on 16 vCPUs (Intel Xeon).", "r²SCAN single point with band energies (48 atoms, 90 k-points, bands at 102 k-points): 37 s on 16 vCPUs (Intel Xeon).", "r²SCAN single point with density of states (48 atoms, 32 k-points, 256-point k-mesh for the density of states): 21 s on 16 vCPUs (Intel Xeon).", "r²SCAN+SOC single point with density of states (48 atoms, 32 k-points, 256-point k-mesh for the density of states): 13 min on 16 vCPUs (Intel Xeon).", "Together these used 6.3 vCPU-hours."]}}